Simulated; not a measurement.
{"formula": "Ti6NiSn2", "space_group": "P-62m", "property": "magnetic moments under pressure", "method": {"name": "r²SCAN, from cells of slightly less and more volume with the shape and atoms relaxed, at 0 K", "program": "dft", "known_error": "In our tests of r²SCAN on three strongly magnetic metals, the net moment's fall with pressure was within 12% of the measured one in two of them, but three times too small in YFe₂, and in 29 crystals whose d ln m/d ln V was 1 or more, another meta-GGA found no magnetic order in half, and typically differed by a factor of two in the rest."}, "notes": ["The values leave out spin–orbit coupling.", "The remaining notes are on the crystal's structure and ground state.", "r²SCAN can give a metal moments that are too large, or that the real one lacks, and can choose the wrong order."], "structure": {"cell": {"a": 7.454, "c": 3.293}, "sites": [["Ti", "3f", 0.3829, 0, 0], ["Ti", "3g", 0.7587, 0, 0.5], ["Ni", "1a", 0, 0, 0], ["Sn", "2d", "1/3", "2/3", 0.5]], "relaxed_in": "r²SCAN", "starting_structure": "a calculated one from the Alexandria database"}, "values": {"log_moment_slope_with_log_volume": 3.65, "hydrostatic_bulk_modulus_GPa": 116}, "ground_state": {"method": "r²SCAN", "program": "dft", "energy_above_hull_meV_per_atom": 30, "magnetic_order": "antiferromagnetic"}, "notes_on_the_results": {"notes": ["With 2% less and more volume (steps of 0.02 in ln V), and the shape and atoms relaxed, in the same magnetic order, the pressure changes by +2.42 and −2.23 GPa, which is a bulk modulus of 116 GPa. Each 1% of volume changes a by 0.27% and c by 0.45%.", "The integral of the spin density's size, which is 0.45 μB per atom, changes by −7.67% when squeezed and by +6.94% when stretched, so d ln m/d ln V is 3.65."]}, "run_times": {"this_property": ["r²SCAN relaxation in a fixed cell, 8 runs (18 atoms, 300 k-points, spin-polarised): from 50 s (1 step) to 6.9 min (5 steps) on 16 vCPUs, summing to 24 min."]}}